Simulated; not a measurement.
{"formula": "AgPtTeO6", "space_group": "C2/c", "property": "a calculation that gave no result", "of": {"calculation": "magnetocrystalline anisotropy", "settings": {"functional": "r2SCAN", "self-consistent": false}}, "method": {"name": "magnetocrystalline anisotropy, for the crystal as relaxed in r²SCAN", "program": "dft"}, "notes": ["The remaining notes are on the crystal's structure and ground state.", "r²SCAN can choose the wrong magnetic order, or give one to a crystal that really has none."], "caution": "The crystal's structure or ground state is in some doubt; see the notes after the results.", "structure": {"cell": {"a": 5.298, "b": 8.891, "c": 9.653, "beta": 95.99}, "sites": [["Ag", "4a", 0, 0, 0], ["Pt", "4e", 0, 0.3301, 0.25], ["Te", "4e", 0, 0.6638, 0.25], ["O", "8f", 0.118, 0.4991, 0.6407], ["O", "8f", 0.1608, 0.1855, 0.6392], ["O", "8f", 0.1728, 0.1797, 0.1353]], "relaxed_in": "r²SCAN", "starting_structure": "a calculated one from the Alexandria database"}, "ground_state": {"method": "r²SCAN", "program": "dft", "energy_above_hull_meV_per_atom": 0, "magnetic_order": "antiferromagnetic"}, "notes_on_the_results": {"notes": ["The anisotropy is not settled, since second variation couldn't be solved, and self-consistent runs alone aren't made for an order of so low a symmetry. The finest k-mesh has 75 points, with a smearing of 0.05 eV.", "The remaining notes are on the crystal's structure and ground state.", "The crystal's relaxation began in space group P-31c with 18 atoms in the primitive cell, and didn't keep that symmetry.", "Without a U, the gap in r²SCAN of a compound with moments on an open d shell can be several times too narrow."]}, "run_times": {"this_calculation": ["r²SCAN single point with force-theorem magnetic anisotropy, stopped by an error (18 atoms, 75 k-points, spin-polarised): 60 s on 16 vCPUs (AMD EPYC).", "r²SCAN single point (18 atoms, 75 k-points, spin-polarised): 29 s on 16 vCPUs (AMD EPYC).", "pymatgen, Ewald sums of magnetic dipoles: 1 s on 4 vCPUs (AMD EPYC).", "Together these used 24 vCPU-minutes."]}}